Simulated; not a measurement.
{"material": "amorphous Zr₄₇Mg₃₀Ti₂₃ oxide", "family": "amorphous high-κ oxides", "design": {"base": "Zr", "second": "Mg", "second_percent": 30, "third": "Ti", "third_percent": 23, "fourth": null, "fourth_percent": 0, "nitrogen": 0}, "nominal_atomic_percent": {"Mg": 11.11, "O": 62.96, "Ti": 8.52, "Zr": 17.41}, "method": "One cell of this glass, which learned potentials quenched from the melt and DFT then relaxed. One cell's values scatter about the glass's. Springs kept the hot anions from pairing. So fast a quench leaves more disorder than a real glass has, and the composition may really crystallise or unmix. VASP then calculated the cells in r²SCAN+rVV10 at one k-point, without spin. A cell counts as relaxed if no force is over 0.15 eV/Å. A learned potential proposes how the ions follow a strain or a field, and directions in which it slides are pinned. That can leave one cell's modulus a fifth too high. The moduli are Voigt's averages, an upper bound. Neighbours are counted within 1.32 times the cation's usual distance to its three nearest anions, and their means are over the cations. The mean bond length averages each kind of bond's median. The formation energy is from the elements' crystals and molecules, whose runs had their own cutoff and k-meshes, with no correction. The electrons' responses are plain r²SCAN's. The spectrum is of independent electrons on a finer mesh, with the empty bands raised by HSE06's shift. Tauc's line is fitted where α is 30,000 to 200,000 per cm, and no gap is given where it ends well below the cells' lowest transitions. The index is at 633 nm, from ε∞ in a finite field, with that spectrum's dispersion.", "check_against_measurements": {"summary": "Against measurements on dense films and bulk glasses of oxides and oxynitrides, this method's mean error, and its root-mean-square error in a change, were: density 1% low and 5% (45 cases); Young's modulus 18% low and 21% (29 cases); index 1% high and 3% (34 cases); dielectric constant κ 3% low and 37% (76 cases); Tauc gap 13% low and 23% (31 cases, and 1 with no value). Over amorphous materials of all sorts, they were 1% high and 2% for 50 bond lengths, and 1% high and 13% for 53 coordination numbers. No formation energy or thermal conductivity was compared.", "properties": {"density": {"bar": "met", "least_change_taken_as_resolved": "12%"}, "Young's modulus": {"bar": "missed, with an error in a change of 21% (23% among films), against a bar of 11% and 64% for predicting no change", "least_change_taken_as_resolved": "26%"}, "refractive index": {"bar": "missed, with an error in a change of 4.1% among films, against a bar of 3.5% and 19% for predicting no change", "least_change_taken_as_resolved": "7%"}, "dielectric constant κ": {"bar": "missed, with an error in a change of 37% (45% among films), against a bar of 15% and 90% for predicting no change", "least_change_taken_as_resolved": "57%"}, "Tauc gap": {"bar": "missed, with an error in a change of 23%, against a bar of 9% and 39% for predicting no change", "least_change_taken_as_resolved": "26%"}, "mean bond length": {"bar": "missed, with an error in a change of 2.7% among films, against a bar of 2% and 22% for predicting no change", "least_change_taken_as_resolved": "4%"}, "mean coordination number": {"bar": "missed, with an error in a change of 13% (15% among films), against a bar of 10% and 69% for predicting no change", "least_change_taken_as_resolved": "17%"}}}, "known_limit": "In the comparison with measurements, five of nine films with much La or Zr had a calculated κ of 1.6 to 1.8 times the measured one, though two of LaLuO₃ had a third too little. So a rise in κ that comes from adding either may not be real.", "atoms_in_the_cell": {"Mg": 11, "O": 63, "Ti": 9, "Zr": 17}, "density_g_per_cm3": 4.562, "youngs_modulus_gpa": 116.524, "mean_coordination": 5.838, "mean_bond_length_angstrom": 2.061, "formation_energy_ev_per_atom": -3.399, "bulk_modulus_gpa": 98.354, "shear_modulus_gpa": 44.729, "failures": [], "structure_from_the_learned_potential": {"cubic_cell_side_angstrom": 10.594, "positions_angstrom": {"Mg": [[1.401, 7.768, 0.626], [4.76, 7.237, 9.568], [7.229, 6.283, 1.46], [7.504, 8.886, 10.255], [7.618, 1.73, 7.79], [10.224, 4.545, 0.22], [9.867, 0.806, 0.685], [9.422, 10.263, 8.592], [8.867, 1.168, 3.449], [2.866, 2.061, 5.418], [5.327, 0.659, 3.47]], "O": [[9.106, 7.916, 8.58], [6.332, 8.292, 8.692], [0.443, 0.306, 9.705], [9.422, 3.194, 3.571], [1.309, 5.919, 7.621], [5.746, 7.528, 2.306], [9.178, 0.317, 5.173], [0.26, 9.877, 7.268], [8.3, 1.89, 1.71], [5.661, 1.75, 7.156], [1.111, 5.77, 10.587], [7.501, 5.491, 3.441], [2.898, 8.992, 1.388], [7.63, 10.335, 7.47], [8.326, 0.068, 10.227], [2.38, 3.702, 9.061], [2.159, 8.439, 4.192], [1.245, 8.285, 9.294], [3.472, 6.156, 0.048], [6.498, 6.253, 10.171], [3.708, 0.052, 7.229], [4.188, 9.677, 3.561], [5.14, 3.847, 9.093], [3.849, 6.209, 8.071], [2.703, 0.902, 1.913], [7.124, 10.484, 3.591], [2.908, 1.078, 9.744], [6.119, 9.853, 0.907], [7.559, 2.727, 9.522], [9.406, 5.364, 5.931], [0.957, 4.447, 2.261], [0.318, 8.611, 2.417], [7.771, 5.17, 8.205], [10.34, 7.857, 5.367], [4.197, 7.347, 5.074], [3.692, 3.464, 6.556], [7.645, 7.447, 6.29], [2.035, 6.767, 2.365], [0.199, 2.61, 0.424], [0.037, 3.161, 6.151], [8.121, 8.102, 1.299], [3.124, 3.401, 1.374], [10.112, 4.025, 8.821], [4.455, 2.227, 4.275], [5.202, 1.468, 1.645], [2.333, 8.439, 6.938], [6.304, 3.774, 1.066], [4.115, 5.358, 2.687], [5.645, 9.615, 5.92], [8.569, 4.834, 1.093], [0.119, 0.739, 2.521], [1.975, 0.254, 4.986], [7.963, 8.156, 3.941], [4.006, 9.235, 9.437], [7.773, 3.127, 6.43], [5.398, 0.932, 9.517], [1.825, 5.723, 4.918], [1.811, 1.558, 7.44], [6.638, 3.062, 3.652], [5.424, 5.104, 5.644], [9.972, 6.048, 3.525], [1.561, 2.74, 4.141], [9.654, 1.603, 7.832]], "Ti": [[0.637, 7.408, 3.78], [8.461, 6.471, 4.607], [2.543, 5.235, 1.445], [6.674, 4.415, 9.751], [7.621, 7.011, 8.059], [6.958, 8.879, 2.39], [9.228, 3.998, 7.16], [2.322, 5.533, 9.108], [8.071, 3.762, 2.518]], "Zr": [[3.522, 9.335, 5.566], [0.215, 1.003, 6.117], [3.969, 2.351, 8.37], [3.564, 5.68, 6.167], [1.75, 10.048, 2.936], [0.364, 4.387, 4.49], [4.876, 3.443, 2.464], [6.893, 1.443, 0.36], [1.376, 2.469, 2.12], [3.858, 7.511, 3.065], [5.834, 3.223, 5.643], [0.68, 2.325, 9.016], [2.085, 10.004, 8.579], [7.635, 9.512, 5.486], [4.041, 10.57, 0.547], [5.547, 10.123, 7.984], [0.444, 7.704, 7.34]]}}, "structure_relaxed_by_dft": {"cubic_cell_side_angstrom": 10.584, "positions_angstrom": {"Mg": [[1.494, 7.719, 0.589], [4.737, 7.23, 9.595], [7.228, 6.296, 1.493], [7.504, 8.914, 10.238], [7.638, 1.725, 7.777], [10.154, 4.508, 0.178], [9.865, 0.796, 0.663], [9.44, 10.254, 8.551], [8.879, 1.152, 3.428], [2.873, 2.057, 5.409], [5.302, 0.652, 3.471]], "O": [[9.122, 7.952, 8.517], [6.342, 8.269, 8.705], [0.457, 0.304, 9.678], [9.398, 3.182, 3.57], [1.256, 5.918, 7.64], [5.745, 7.544, 2.31], [9.182, 0.342, 5.171], [0.306, 9.877, 7.225], [8.301, 1.869, 1.703], [5.673, 1.726, 7.132], [1.081, 5.7, 0.042], [7.496, 5.507, 3.423], [2.919, 8.969, 1.4], [7.628, 10.318, 7.456], [8.323, 0.093, 10.179], [2.383, 3.711, 9.037], [2.145, 8.387, 4.183], [1.264, 8.257, 9.284], [3.382, 6.252, 0.083], [6.393, 6.203, 10.266], [3.701, 0.049, 7.219], [4.155, 9.672, 3.557], [5.138, 3.837, 9.086], [3.83, 6.194, 8.115], [2.691, 0.908, 1.902], [7.11, 10.491, 3.588], [2.895, 1.085, 9.722], [6.118, 9.859, 0.894], [7.562, 2.738, 9.496], [9.38, 5.394, 5.932], [1.006, 4.417, 2.386], [0.315, 8.634, 2.372], [7.769, 5.234, 8.247], [10.312, 7.845, 5.328], [4.201, 7.318, 5.051], [3.737, 3.456, 6.533], [7.641, 7.474, 6.252], [2.003, 6.743, 2.381], [0.219, 2.609, 0.438], [0.011, 3.217, 6.217], [8.115, 8.102, 1.276], [3.09, 3.396, 1.364], [10.101, 4.005, 8.831], [4.42, 2.251, 4.232], [5.181, 1.451, 1.644], [2.346, 8.385, 6.922], [6.314, 3.688, 1.056], [4.119, 5.346, 2.661], [5.645, 9.596, 5.908], [8.532, 4.834, 1.09], [0.117, 0.718, 2.512], [2.011, 0.207, 4.987], [7.961, 8.162, 3.911], [4.014, 9.222, 9.421], [7.759, 3.164, 6.451], [5.392, 0.932, 9.498], [1.907, 5.568, 4.976], [1.834, 1.602, 7.391], [6.62, 3.09, 3.653], [5.494, 5.123, 5.718], [9.971, 6.032, 3.519], [1.396, 2.581, 4.245], [9.669, 1.576, 7.812]], "Ti": [[0.606, 7.433, 3.692], [8.456, 6.484, 4.59], [2.509, 5.207, 1.449], [6.658, 4.428, 9.758], [7.626, 7.055, 8.007], [6.955, 8.891, 2.372], [9.195, 4.048, 7.185], [2.282, 5.545, 9.103], [8.05, 3.745, 2.517]], "Zr": [[3.522, 9.306, 5.56], [0.244, 1.073, 6.067], [3.972, 2.346, 8.352], [3.605, 5.673, 6.187], [1.78, 10.037, 2.941], [0.354, 4.389, 4.534], [4.855, 3.421, 2.443], [6.881, 1.468, 0.344], [1.342, 2.448, 2.162], [3.849, 7.482, 3.048], [5.833, 3.231, 5.642], [0.704, 2.321, 8.997], [2.087, 9.977, 8.559], [7.647, 9.526, 5.464], [4.038, 10.571, 0.532], [5.543, 10.116, 7.96], [0.43, 7.716, 7.289]]}}, "run_times": ["melt and quench on the learned potential PET-MAD-S 1.6 (with VASP's single points, to correct its pressure), 6 runs (97 to 100 atoms): 5,232 to 6,647 s each on 4 vCPUs (AMD EPYC).", "r²SCAN+rVV10 relaxation in VASP, 6 runs (97 to 100 atoms): 286 to 2,197 s each on 16 vCPUs (AMD EPYC, Intel Xeon).", "r²SCAN response to a field in VASP, 4 runs (97 to 100 atoms): 1,408 to 1,925 s each on 16 vCPUs (AMD EPYC).", "r²SCAN+rVV10 force constants in VASP, 4 runs (97 to 100 atoms): 672 to 943 s each on 16 vCPUs (AMD EPYC).", "r²SCAN+rVV10 elastic constants in VASP, 6 runs (97 to 100 atoms): 944 to 1,512 s each on 16 vCPUs (AMD EPYC, Intel Xeon).", "HSE06 levels in VASP, 4 runs (97 to 100 atoms): 258 to 311 s each on 16 vCPUs (AMD EPYC).", "r²SCAN optical spectrum in VASP, 4 runs (97 to 100 atoms): 739 to 1,070 s each on 16 vCPUs (AMD EPYC, Intel Xeon)."]}